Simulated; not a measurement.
{"formula": "Tl2Mn2SnS6", "space_group": "C2/m", "property": "Mössbauer parameters", "of": {"nucleus": "119Sn"}, "method": {"name": "r²SCAN", "program": "dft", "known_error": "In our tests its isomer shifts missed 27 measured ones by 0.12 mm/s on average, and its splittings were typically a quarter off, and too large for tin(II)."}, "notes": ["The parameters are for atoms at rest. Velocities are for the γ ray of 23.87 keV. The splitting has the sign of eQVzz, for the excited level's tabulated quadrupole moment Q of −132 mb (Stone, IAEA, INDC(NDS)-0833, 2021).", "The hyperfine field rests on the calculated magnetic order, leaves out its orbital and dipolar parts, and isn't given as a value. At Sb in Pd₂MnSb it was 15% too large (Phys. Rev. C 13, OSTI 7362589).", "The isomer shift is against CaSnO₃ or SnO₂, from the density at the nucleus by a straight line that is fitted to the measured shifts of 27 sites. How well it ranks similar crystals hasn't been tested.", "Spin–orbit coupling is left out, which can move the gradients at and beside Tl and Sn. In our tests it moved some heavy elements' by next to nothing, and Bi's in Bi₂Se₃ by over half.", "The gradients are those of the magnetic state, whose order, uneven filling of the orbitals or slight distortion can give a site a gradient or an asymmetry that the structure's symmetry forbids.", "The remaining notes are on the crystal's structure and ground state.", "Without a U, r²SCAN can turn an insulating sulfide or selenide with moments into a metal, as r²SCAN did GaV₄S₈ in our tests, though most such metals had no gap in HSE06 either.", "r²SCAN can give a metal moments that are too large, or that the real one lacks, and can choose the wrong order."], "values": {"sites": {"Sn": {"isomer_shift_mm_per_s": 1.18, "quadrupole_splitting_mm_per_s": 0.31, "Vzz_1e21_V_per_m2": -3.68, "asymmetry": 0.33, "Vzz_axis": "towards a neighbouring S", "contact_hyperfine_field_T": null}}}, "structure": {"cell": {"a": 6.243, "b": 10.978, "c": 7.759, "beta": 104.38}, "sites": [["Tl", "4g", 0, 0.1631, 0], ["Mn", "4h", 0, 0.3321, 0.5], ["Sn", "2c", 0, 0, 0.5], ["S", "4i", 0.285, 0, 0.3157], ["S", "8j", 0.2332, 0.1709, 0.6821]], "relaxed_in": "r²SCAN", "starting_structure": "a calculated one from the Alexandria database"}, "ground_state": {"method": "r²SCAN", "program": "dft", "energy_above_hull_meV_per_atom": 27, "magnetic_order": "ferromagnetic"}, "notes_on_the_results": {"notes": ["At Sn the calculation gives a contact hyperfine field of +52.7 T, counted as positive along the crystal's net spin moment.", "By Löwdin's projections, Sn's valence shell holds 1.18 s and 1.99 p electrons, of which the p orbital along the axis of Vzz holds 0.67 electrons, and the two across it 0.66 each on average. These counts move charge from anions to cations, so they compare only between sites with like neighbours, and to about 0.03 electron. In our tests an imbalance of under 0.2 electron followed the gradient poorly. In a few test crystals an s electron was worth about +3.6 mm/s of shift, and a p electron −0.4."]}, "run_times": {"this_property": ["r²SCAN single point with electric field gradients, 2 runs (11 atoms, spin-polarised): 45 s (384 k-points) and 1.7 min (800 k-points) on 16 vCPUs (Intel Xeon).", "r²SCAN single point (11 atoms, 480 k-points, spin-polarised): 88 s on 16 vCPUs (Intel Xeon).", "Together these used 63 vCPU-minutes."]}}